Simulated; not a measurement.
{"formula": "ScAgPo2", "space_group": "P-3m1", "property": "effective masses", "method": {"name": "r²SCAN+rVV10 without spin–orbit coupling or phonons, as the bare bands' conductivity masses, averaged over each edge's carriers at 300 K", "program": "The DFT code and BoltzTraP2 26.3.1", "known_error": "In our tests on two lead chalcogenides, of whose gaps spin–orbit coupling takes much, masses without it were about four times the measured ones or more."}, "notes": ["A carrier's mass is the harmonic mean over directions.", "The distance to the next band is the least at one k-point, among the states within 0.1 eV of the edge.", "Spin–orbit coupling splits a degenerate valence top, and can make the holes' density-of-states mass lighter.", "The remaining notes are on the crystal's structure and ground state.", "Nearly all the compounds of Po from which the hull is built are copies of like elements' compounds, so a missing competing phase is likelier than usual.", "Without spin–orbit coupling, the gap in r²SCAN+rVV10 of a compound of Pb, Bi or Po can be far wider than the real one, as it is in PbTe and Bi₂Te₃.", "With spin–orbit coupling a gap in r²SCAN+rVV10 is usually too narrow, so it needn't be nearer the real one than the gap without."], "caution": "Some of these results are doubtful; see the notes after them.", "values": {"electron_mass_mₑ": 0.67, "electron_masses_by_direction_mₑ": {"in the ab plane": 0.5, "along c": 2.2}, "electron_density_of_states_mass_mₑ": 3.1, "effective_density_of_conduction_states_at_300_K_per_cm3": 1.4e+20, "conduction_bottom_at": "L", "distance_to_the_next_conduction_band_eV": 0.79, "hole_mass_mₑ": 0.2, "hole_masses_by_direction_mₑ": {"in the ab plane": 0.15, "along c": 0.63}, "hole_density_of_states_mass_mₑ": 0.47, "effective_density_of_valence_states_at_300_K_per_cm3": 8e+18, "valence_top_at": "A", "distance_to_the_next_valence_band_eV": 0.0}, "structure": {"cell": {"a": 4.32, "c": 6.978}, "sites": [["Sc", "1a", 0, 0, 0], ["Ag", "1b", 0, 0, 0.5], ["Po", "2d", "1/3", "2/3", 0.2471]], "relaxed_in": "r²SCAN+rVV10", "starting_structure": "a calculated one, made by putting other elements into a structure from the Materials Project or the Crystallography Open Database, with its cell estimated from like compounds, by learned potentials and a fit to DFT's volumes"}, "ground_state": {"method": "r²SCAN+rVV10", "program": "dft", "energy_above_hull_meV_per_atom": 36, "magnetic_order": "none"}, "notes_on_the_results": {"notes": ["Spin–orbit coupling, which is left out, takes much of HSE06's gap, so the real masses may be far from these, and even several times lighter.", "Two bands meet at the valence top, to within 5 meV.", "With spin–orbit coupling HSE06 leaves little or no gap, so the real crystal may be a semimetal without these band edges.", "The remaining notes are on the crystal's structure and ground state.", "Spin–orbit coupling takes the ground state's density of states at the Fermi level from 0.00 to 0.14 per eV per atom."]}, "run_times": {"this_property": ["r²SCAN+rVV10 single point with band energies, 6 runs (4 atoms, 243 k-points): from 17 s (bands at 69 k-points) to 44 s (bands at 320 k-points) on 4 vCPUs (Intel Xeon), summing to 3.4 min.", "BoltzTraP2, band interpolation and Boltzmann transport (4 atoms, 3 bands, 627 irreducible k-points): 58 s on 4 vCPUs (AMD EPYC).", "Together these used 17 vCPU-minutes."]}}